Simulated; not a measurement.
{"formula": "ScVO4", "space_group": "I4_1/amd", "property": "core-level binding energy in X-ray photoemission", "of": {"line": "O 1s"}, "method": {"name": "HSE06 without the valence electrons' spin–orbit coupling, with a core electron taken out of one atom in a supercell of 48 atoms, and the valence electrons relaxed (ΔSCF)", "program": "dft", "known_error": "In our tests without moments, this calculation in HSE06 missed 25 measured lines of B to Ti by 0.45 eV on average, mostly on the low side."}, "notes": ["The hole leaves the supercell charged. The DFT code adds 0.54 eV for its periodic images, with the electrons' permittivity of 4.4 to 5.2 that it gives in r²SCAN.", "Counted from the valence band's top, an energy tells as much of that top as of the atom's charge, and a spectrum that is counted from the Fermi level would lie higher.", "The energies are the calculation's own, with no measured line to set their scale. In the supercell, the DFT code's search for a lower state of the electrons was off. Satellites, vibrations and surfaces are left out.", "The remaining notes are on the crystal's structure and ground state.", "In our tests on thirteen oxides of pentavalent V, the gap in r²SCAN was from 13% narrower than the measured one to 30% wider, and more often wider."], "values": {"binding_energy_from_the_valence_band_top_eV": 526.48, "counted_from": "the valence band's top"}, "structure": {"origin_choice": 2, "cell": {"a": 6.781, "c": 6.116}, "sites": [["Sc", "4a", 0, 0.75, 0.125], ["V", "4b", 0, 0.25, 0.375], ["O", "16h", 0, 0.0571, 0.197]], "relaxed_in": "r²SCAN", "starting_structure": "a measured one from the Crystallography Open Database"}, "ground_state": {"method": "r²SCAN", "program": "dft", "energy_above_hull_meV_per_atom": 0, "magnetic_order": "none"}, "notes_on_the_results": {"notes": ["The same calculation in plain r²SCAN gives 527.85 eV. Part of that difference is the core's own, and alike in all of the element's crystals."]}, "run_times": {"this_property": ["HSE06 single point (12 atoms, 32 k-points): 11 s on 16 vCPUs (AMD EPYC).", "r²SCAN DFPT permittivity and Born charges with their ground state (12 atoms, 4×4×4 k-mesh, 4×4×4 k-mesh for the density and further k-points of its own for the field's response): 17 s on 4 vCPUs (AMD EPYC).", "pydefect, image-charge correction: 2 s on 4 vCPUs (AMD EPYC).", "HSE06 ΔSCF core-level binding energy from a ground state and a spin-polarised core-hole run (48 atoms, 2×2×2 k-mesh): 10 min on 16 vCPUs (AMD EPYC).", "r²SCAN single point (12 atoms, 32 k-points): 6 s on 4 vCPUs (AMD EPYC).", "r²SCAN ΔSCF core-level binding energy from a ground state and a spin-polarised core-hole run (48 atoms, 2×2×2 k-mesh): 33 s on 16 vCPUs (AMD EPYC).", "Together these used 3.0 vCPU-hours."]}}